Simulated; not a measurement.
{"material": "VP₄ on ZnO(0001)", "family": "contacts to zinc oxide and gallium oxide", "design": {"semiconductor": "ZnO", "face": "(0001)", "contact": "VP4"}, "name": "VP₄ on ZnO(0001)", "semiconductor": "ZnO", "semiconductor_face": "(0001)", "contact": "VP4", "contact_structure": "relaxed from COD 1536132", "contact_space_group": "C2/c", "spin": "none, so any magnetic order is left out", "terminating_element": null, "segregated_element": null, "method": "Periodic cells of alternating semiconductor and contact, each with two interfaces and its own orientation of the contact, which takes the strain. The learned potential PET-MAD chose each cell's endings and arrangement. Our DFT code then relaxed all but the semiconductor's middle in r²SCAN (PAW, 480 eV). A barrier joins r²SCAN's Fermi level to the bulk's HSE06 band edges through the electrostatic potential in that middle, with spin–orbit coupling in the valence edge. It is the named face's, and the interface energy is the mean of that face's and the opposite one's. The interface energy is against the bulk semiconductor and the strained contact, whose strain energy is the learned potential's, at the chemical potentials given, which are in the middle of any range that is left free, and against the pure element for any added atoms. That with no reservoir has each cell at the potentials that favour it least, of those that the two crystals allow. A relaxation has settled once its forces are under 0.12 eV/Å and the next step promises under 0.03 eV, or once they are under 0.35 eV/Å and two steps have gained under 0.03 eV.", "check_against_measurements": {"summary": "This method failed its comparison with measurements on such contacts. Against published electron barriers of 28 contacts on ZnO and β-Ga₂O₃, it was 0.57 eV off (root mean square), and 0.28 eV too low on average. The difference between two contacts was 0.75 eV off, which is worse than the 0.25 eV of predicting none, as it makes barriers vary with the metal far more than measured ones do. Compounds and interface energies are unchecked. That comparison came before the search was made to favour stoichiometric faces, and a rerun of most of its cases was still worse than predicting none. The calculated gaps of ZnO and β-Ga₂O₃ are only 2.50 and 4.19 eV, against a measured 3.35 (as quoted in Allen's thesis, University of Canterbury, 2008) and 4.88 (as quoted by Mock et al., Physical Review B 96, 245205, 2017), so hole barriers are probably too low. So these values are this method's, and aren't known to be a real contact's.", "properties": {}}, "notes": ["on this polar face the barrier is rough, as the potential's slope in the semiconductor's middle is followed in a straight line to the face", "every interface is clean and at 0 K; the search lets the outer 3 to 4 Å of each crystal mix, which for a reactive metal can take up most or all of the contact, as that may be only 11 Å thick", "the search is short and can miss the lowest arrangement, and the barriers have no image lowering or band bending", "the k-mesh is shifted to leave out the zone's centre, so states at a band's very edge aren't sampled; a negative barrier means that the Fermi level lies in the band, and its size is rough", "VASP supplied the band edges' small steps from the k-mesh to the true extrema, and the spin–orbit shift", "in choosing the cells, any more or less O than a stoichiometric face has was priced at whichever end of the semiconductor's range of chemical potentials favours it least", "the search could add or remove outer atoms, so the element that meets the contact needn't be the one that usually ends this face"], "caution": "Some of these results are doubtful; see the notes after them.", "electron_barrier_eV": -0.2, "hole_barrier_eV": 2.69, "hse06_band_gap_eV": 2.5, "interface_energy_J_per_m2": 1.07, "interface_energy_with_no_reservoir_J_per_m2": 1.17, "values_are": "means over the cells", "cells_without_a_result": 0, "barrier_standard_error_eV": 0.19, "barrier_standard_error_is": "from the 0.27 eV by which such a contact's cells usually scatter", "chemical_potentials_against_the_elements_eV": {"Zn": -1.64, "O": -1.64, "V": -1.02, "P": -0.25}, "cells": [{"contact_face": "(13-1)", "contact_strains_percent": [4.9, -6.1], "area_angstrom2": 54.5, "formula": "O54P39V10Zn54", "electron_barrier_eV": -0.09, "hole_barrier_eV": 2.59, "interface_energy_J_per_m2": 0.9, "rough_electron_barrier_at_the_opposite_face_eV": 0.04, "k_mesh": [4, 4, 1], "largest_force_eV_per_angstrom": 0.091, "relaxation_settled": true, "thickest_mixed_layer_angstrom": 0.0, "contact_atoms": 49, "contact_atoms_over_3.6_angstrom_from_the_semiconductors": 32, "structure_from_the_learned_potential": {"lattice_angstrom": [[-6.478, 0.0, 0.0], [1.619, -8.415, 0.0], [-1.754, 1.464, 37.956]], "species": ["P", "P", "P", "P", "P", "P", "P", "V", "P", "V", "P", "P", "Zn", "O", "O", "O", "O", "O", "O", "Zn", "Zn", "Zn", "Zn", "Zn", "O", "O", "O", "O", "O", "O", "Zn", "Zn", "Zn", "Zn", "Zn", "Zn", "O", "O", "O", "O", "O", "O", "Zn", "Zn", "Zn", "Zn", "Zn", "Zn", "O", "O", "O", "O", "O", "O", "Zn", "Zn", "Zn", "Zn", "Zn", "Zn", "O", "O", "O", "O", "O", "O", "Zn", "Zn", "Zn", "Zn", "Zn", "Zn", "O", "O", "O", "O", "O", "O", "Zn", "Zn", "Zn", "Zn", "Zn", "Zn", "O", "O", "O", "O", "O", "O", "Zn", "Zn", "Zn", "Zn", "Zn", "Zn", "Zn", "O", "O", "O", "O", "O", "Zn", "Zn", "Zn", "Zn", "Zn", "O", "O", "O", "Zn", "O", "O", "O", "Zn", "Zn", "Zn", "Zn", "Zn", "O", "P", "P", "P", "P", "V", "P", "V", "P", "P", "P", "P", "P", "P", "P", "V", "V", "P", "P", "P", "P", "P", "P", "P", "P", "V", "V", "P", "P", "P", "P", "P", "P", "P", "P", "V", "V", "P"], "cartesian_positions_angstrom": [[-2.295, -5.208, -15.364], [-3.799, -2.369, -15.332], [-0.567, -7.886, -15.112], [-0.15, -2.164, -13.523], [-3.468, -7.639, -13.514], [-5.073, -5.082, -13.442], [-3.32, -1.76, -13.298], [-2.734, -5.489, -13.04], [-1.859, -3.255, -12.677], [-1.258, -7.969, -12.673], [-0.444, -0.16, -12.511], [-0.389, -5.833, -12.489], [-4.915, -3.076, -12.369], [-1.684, -3.025, -11.068], [-6.382, -0.017, -10.988], [-1.709, -8.269, -10.968], [-3.164, -5.591, -10.901], [-0.013, -5.587, -10.826], [-4.872, -2.83, -10.475], [-4.763, -6.533, -10.217], [-4.753, -0.918, -10.119], [-0.106, -3.639, -10.026], [-3.244, -3.822, -10.02], [-1.682, -6.548, -10.027], [-4.841, -6.537, -8.277], [-4.848, -0.891, -8.191], [-0.032, -3.754, -8.126], [-1.616, -6.538, -8.133], [-3.231, -3.76, -8.108], [-1.621, -0.947, -8.085], [-0.047, -0.02, -7.567], [-4.868, -2.77, -7.527], [-3.185, -0.039, -7.505], [-1.635, -2.742, -7.468], [0.034, -5.631, -7.502], [-3.257, -5.634, -7.467], [-3.245, -5.611, -5.529], [-4.864, -2.798, -5.564], [0.011, -5.615, -5.553], [-1.621, -2.815, -5.502], [-1.626, -8.406, -5.529], [0.008, 0.011, -5.571], [-4.859, -6.563, -4.889], [0.004, -3.742, -4.898], [-1.616, -6.546, -4.896], [-3.251, -3.733, -4.896], [-4.865, -0.926, -4.904], [-1.612, -0.926, -4.911], [-4.858, -6.545, -2.929], [0.0, -3.74, -2.929], [-1.619, -6.545, -2.929], [-3.239, -3.74, -2.929], [-4.858, -0.935, -2.929], [-1.619, -0.935, -2.929], [-3.239, -5.61, -2.296], [-4.858, -2.805, -2.296], [0.0, -5.61, -2.296], [-1.619, -2.805, -2.296], [-1.619, -8.415, -2.296], [0.0, 0.0, -2.296], [-3.239, -5.61, -0.316], [-4.858, -2.805, -0.316], [0.0, -5.61, -0.316], [-1.619, -2.805, -0.316], [-1.619, -8.415, -0.316], [0.0, 0.0, -0.316], [-4.858, -6.545, 0.316], [0.0, -3.74, 0.316], [-1.619, -6.545, 0.316], [-3.239, -3.74, 0.316], [-4.858, -0.935, 0.316], [-1.619, -0.935, 0.316], [-4.858, -6.545, 2.296], [0.0, -3.74, 2.296], [-1.619, -6.545, 2.296], [-3.239, -3.74, 2.296], [-4.858, -0.935, 2.296], [-1.619, -0.935, 2.296], [-3.239, -5.61, 2.929], [-4.858, -2.805, 2.929], [0.0, -5.61, 2.929], [-1.619, -2.805, 2.929], [-1.619, -8.415, 2.929], [0.0, 0.0, 2.929], [-3.241, -5.611, 4.911], [-4.86, -2.804, 4.918], [0.0, -5.609, 4.918], [-1.615, -2.799, 4.922], [-1.616, -8.415, 4.919], [-0.005, 0.001, 4.919], [-4.858, -6.544, 5.524], [0.0, -3.743, 5.528], [-1.623, -6.542, 5.517], [-3.237, -3.744, 5.508], [-4.861, -0.932, 5.513], [-1.619, -0.932, 5.536], [-3.256, 0.019, 8.104], [-4.851, -6.544, 7.518], [-3.232, -3.748, 7.498], [-4.86, -0.927, 7.509], [0.004, -3.75, 7.53], [-1.632, -6.537, 7.508], [-0.004, -5.636, 8.11], [-3.242, -5.604, 8.143], [-4.84, -2.801, 8.082], [-1.626, -2.817, 8.092], [-4.845, -8.404, 8.122], [-1.62, -0.927, 7.546], [-0.012, -5.663, 10.103], [-3.247, -5.587, 10.127], [-1.638, -6.516, 10.865], [-4.826, -2.794, 10.065], [-6.476, 0.002, 10.139], [-1.618, -2.803, 10.109], [-1.642, -0.918, 10.57], [0.033, -3.762, 10.595], [-4.86, -6.538, 10.817], [-3.248, -3.739, 10.815], [-4.856, -0.944, 10.787], [-1.637, -8.382, 10.11], [0.085, -3.896, 12.943], [-4.546, -6.652, 13.17], [-3.092, -3.513, 13.187], [-4.688, -1.049, 13.116], [-2.228, -7.363, 13.512], [-1.605, -5.052, 13.745], [-2.432, -1.316, 13.886], [-0.11, -1.942, 13.912], [0.071, -7.577, 14.068], [-4.764, -4.671, 14.163], [-2.762, -7.307, 15.778], [-1.145, -4.402, 15.916], [-2.699, -1.559, 16.143], [0.478, -6.904, 16.196], [-0.39, -2.252, 16.282], [-5.294, -4.69, 16.576], [-6.124, -0.033, 16.685], [-2.965, -5.357, 16.81], [-4.563, -2.53, 16.957], [-2.851, 0.397, 17.18], [-0.903, -2.288, 18.594], [-4.086, -7.799, 18.803], [0.82, -4.95, 18.894], [-4.138, -1.878, 19.074], [-3.343, -5.632, 19.131], [-3.384, 0.332, 19.464], [-2.629, -3.413, 19.545], [-1.059, -0.361, 19.692], [-1.02, -5.92, 19.766], [-5.851, -3.028, 19.994], [-3.854, -5.661, 21.455], [-2.22, -2.767, 21.676], [-3.75, 0.073, 21.742], [-0.627, -5.283, 21.87], [-1.444, -0.618, 22.022], [0.097, -3.079, 22.306], [0.891, -6.807, 22.362]]}, "structure_relaxed_in_r2scan": {"lattice_angstrom": [[-6.478, 0.0, 0.0], [1.619, -8.415, 0.0], [-1.695, 1.485, 37.981]], "species": ["P", "P", "P", "P", "P", "P", "P", "V", "P", "V", "P", "P", "Zn", "O", "O", "O", "O", "O", "O", "Zn", "Zn", "Zn", "Zn", "Zn", "O", "O", "O", "O", "O", "O", "Zn", "Zn", "Zn", "Zn", "Zn", "Zn", "O", "O", "O", "O", "O", "O", "Zn", "Zn", "Zn", "Zn", "Zn", "Zn", "O", "O", "O", "O", "O", "O", "Zn", "Zn", "Zn", "Zn", "Zn", "Zn", "O", "O", "O", "O", "O", "O", "Zn", "Zn", "Zn", "Zn", "Zn", "Zn", "O", "O", "O", "O", "O", "O", "Zn", "Zn", "Zn", "Zn", "Zn", "Zn", "O", "O", "O", "O", "O", "O", "Zn", "Zn", "Zn", "Zn", "Zn", "Zn", "Zn", "O", "O", "O", "O", "O", "Zn", "Zn", "Zn", "Zn", "Zn", "O", "O", "O", "Zn", "O", "O", "O", "Zn", "Zn", "Zn", "Zn", "Zn", "O", "P", "P", "P", "P", "V", "P", "V", "P", "P", "P", "P", "P", "P", "P", "V", "V", "P", "P", "P", "P", "P", "P", "P", "P", "V", "V", "P", "P", "P", "P", "P", "P", "P", "P", "V", "V", "P"], "cartesian_positions_angstrom": [[-2.335, -5.227, -15.386], [-3.793, -2.387, -15.284], [-0.552, -7.932, -15.145], [-0.134, -2.137, -13.503], [-3.48, -7.615, -13.527], [-5.063, -5.044, -13.405], [-3.294, -1.76, -13.258], [-2.701, -5.513, -13.05], [-1.835, -3.255, -12.706], [-1.277, -7.954, -12.636], [-0.461, -0.168, -12.52], [-0.381, -5.81, -12.469], [-4.916, -3.04, -12.322], [-1.671, -3.035, -11.082], [-6.397, -0.029, -10.999], [-1.726, -8.244, -10.93], [-3.164, -5.592, -10.846], [0.003, -5.616, -10.803], [-4.871, -2.823, -10.411], [-4.754, -6.552, -10.225], [-4.769, -0.906, -10.123], [-0.109, -3.653, -10.048], [-3.221, -3.809, -10.033], [-1.681, -6.532, -9.998], [-4.841, -6.542, -8.268], [-4.853, -0.881, -8.182], [-0.041, -3.76, -8.134], [-1.611, -6.541, -8.101], [-3.225, -3.76, -8.104], [-1.622, -0.95, -8.049], [-0.046, -0.014, -7.56], [-4.87, -2.772, -7.558], [-3.192, -0.04, -7.499], [-1.633, -2.755, -7.464], [0.04, -5.63, -7.502], [-3.258, -5.631, -7.473], [-3.245, -5.61, -5.525], [-4.864, -2.798, -5.577], [0.014, -5.615, -5.546], [-1.62, -2.818, -5.489], [-1.628, -8.406, -5.513], [0.01, 0.011, -5.556], [-4.856, -6.561, -4.892], [0.009, -3.74, -4.904], [-1.615, -6.542, -4.902], [-3.255, -3.73, -4.903], [-4.865, -0.93, -4.909], [-1.611, -0.926, -4.919], [-4.858, -6.545, -2.929], [0.0, -3.74, -2.929], [-1.619, -6.545, -2.929], [-3.239, -3.74, -2.929], [-4.858, -0.935, -2.929], [-1.619, -0.935, -2.929], [-3.239, -5.61, -2.296], [-4.858, -2.805, -2.296], [0.0, -5.61, -2.296], [-1.619, -2.805, -2.296], [-1.619, -8.415, -2.296], [0.0, 0.0, -2.296], [-3.239, -5.61, -0.316], [-4.858, -2.805, -0.316], [0.0, -5.61, -0.316], [-1.619, -2.805, -0.316], [-1.619, -8.415, -0.316], [0.0, 0.0, -0.316], [-4.858, -6.545, 0.316], [0.0, -3.74, 0.316], [-1.619, -6.545, 0.316], [-3.239, -3.74, 0.316], [-4.858, -0.935, 0.316], [-1.619, -0.935, 0.316], [-4.858, -6.545, 2.296], [0.0, -3.74, 2.296], [-1.619, -6.545, 2.296], [-3.239, -3.74, 2.296], [-4.858, -0.935, 2.296], [-1.619, -0.935, 2.296], [-3.239, -5.61, 2.929], [-4.858, -2.805, 2.929], [0.0, -5.61, 2.929], [-1.619, -2.805, 2.929], [-1.619, -8.415, 2.929], [0.0, 0.0, 2.929], [-3.24, -5.608, 4.9], [-4.858, -2.802, 4.912], [0.004, -5.606, 4.91], [-1.614, -2.798, 4.912], [-1.617, -8.414, 4.908], [-0.002, 0.004, 4.91], [-4.853, -6.541, 5.536], [0.0, -3.74, 5.538], [-1.622, -6.54, 5.52], [-3.235, -3.742, 5.521], [-4.859, -0.928, 5.525], [-1.619, -0.928, 5.54], [-3.25, 0.029, 8.138], [-4.84, -6.541, 7.516], [-3.227, -3.748, 7.5], [-4.857, -0.923, 7.508], [0.001, -3.744, 7.528], [-1.63, -6.534, 7.493], [-0.002, -5.638, 8.121], [-3.228, -5.605, 8.178], [-4.837, -2.799, 8.097], [-1.627, -2.801, 8.119], [-4.848, -8.403, 8.142], [-1.621, -0.92, 7.53], [-0.001, -5.665, 10.095], [-3.224, -5.587, 10.152], [-1.604, -6.509, 10.938], [-4.826, -2.79, 10.072], [-6.475, 0.003, 10.142], [-1.621, -2.782, 10.12], [-1.639, -0.9, 10.643], [0.03, -3.761, 10.603], [-4.852, -6.53, 10.827], [-3.247, -3.73, 10.834], [-4.849, -0.933, 10.782], [-1.629, -8.37, 10.124], [0.003, -3.916, 12.928], [-4.593, -6.674, 13.189], [-3.136, -3.542, 13.223], [-4.77, -1.056, 13.135], [-2.278, -7.404, 13.498], [-1.663, -5.119, 13.742], [-2.52, -1.316, 13.83], [-0.228, -1.941, 13.84], [-0.001, -7.599, 14.048], [-4.843, -4.694, 14.146], [-2.782, -7.27, 15.776], [-1.181, -4.409, 15.89], [-2.672, -1.564, 16.12], [0.459, -6.907, 16.182], [-0.361, -2.283, 16.268], [-5.349, -4.652, 16.547], [-6.129, -0.044, 16.656], [-3.01, -5.32, 16.783], [-4.553, -2.527, 16.946], [-2.858, 0.388, 17.156], [-0.889, -2.269, 18.598], [-4.094, -7.803, 18.777], [0.864, -4.981, 18.917], [-4.124, -1.874, 19.074], [-3.272, -5.672, 19.143], [-3.412, 0.364, 19.455], [-2.6, -3.415, 19.548], [-1.068, -0.333, 19.679], [-0.974, -5.924, 19.795], [-5.831, -3.047, 19.988], [-3.799, -5.658, 21.482], [-2.187, -2.774, 21.676], [-3.671, 0.018, 21.778], [-0.572, -5.28, 21.895], [-1.352, -0.64, 22.035], [0.115, -3.042, 22.328], [0.951, -6.821, 22.382]]}}, {"contact_face": "(11-1)", "contact_strains_percent": [2.9, -6.0], "area_angstrom2": 72.7, "formula": "O72P62V14Zn72", "electron_barrier_eV": -0.3, "hole_barrier_eV": 2.8, "interface_energy_J_per_m2": 1.23, "rough_electron_barrier_at_the_opposite_face_eV": 1.15, "k_mesh": [4, 2, 1], "largest_force_eV_per_angstrom": 0.081, "relaxation_settled": true, "thickest_mixed_layer_angstrom": 0.0, "contact_atoms": 76, "contact_atoms_over_3.6_angstrom_from_the_semiconductors": 60, "structure_from_the_learned_potential": {"lattice_angstrom": [[-6.478, 0.0, 0.0], [3.239, -11.219, 0.0], [-2.102, 0.999, 40.525]], "species": ["V", "V", "P", "P", "P", "P", "P", "P", "P", "P", "P", "P", "P", "P", "V", "V", "P", "O", "O", "O", "O", "O", "O", "O", "Zn", "Zn", "Zn", "Zn", "O", "Zn", "Zn", "Zn", "Zn", "O", "O", "O", "O", "O", "O", "O", "O", "Zn", "Zn", "Zn", "Zn", "Zn", "Zn", "Zn", "Zn", "O", "O", "O", "O", "O", "O", "O", "O", "Zn", "Zn", "Zn", "Zn", "Zn", "Zn", "Zn", "Zn", "O", "O", "O", "O", "O", "O", "O", "O", "Zn", "Zn", "Zn", "Zn", "Zn", "Zn", "Zn", "Zn", "O", "O", "O", "O", "O", "O", "O", "O", "Zn", "Zn", "Zn", "Zn", "Zn", "Zn", "Zn", "Zn", "O", "O", "O", "O", "O", "O", "O", "O", "Zn", "Zn", "Zn", "Zn", "Zn", "Zn", "Zn", "Zn", "O", "O", "O", "O", "O", "O", "O", "O", "Zn", "Zn", "Zn", "Zn", "Zn", "Zn", "Zn", "Zn", "O", "O", "O", "O", "O", "O", "O", "O", "Zn", "Zn", "Zn", "Zn", "Zn", "Zn", "Zn", "Zn", "O", "O", "O", "O", "O", "O", "O", "O", "Zn", "Zn", "Zn", "Zn", "Zn", "Zn", "Zn", "Zn", "P", "P", "P", "P", "P", "P", "P", "P", "P", "P", "P", "P", "P", "V", "V", "P", "P", "P", "P", "V", "V", "P", "P", "P", "P", "P", "P", "P", "P", "P", "P", "P", "P", "V", "V", "P", "P", "P", "P", "V", "V", "P", "P", "P", "P", "P", "P", "P", "P", "P", "P", "P", "P", "V", "V", "P", "P", "P", "P"], "cartesian_positions_angstrom": [[-3.643, -2.845, -15.435], [1.275, -8.479, -15.297], [0.521, -2.36, -14.918], [-1.086, -7.95, -14.82], [-1.344, -5.757, -14.794], [0.055, -0.214, -14.707], [-3.212, -0.734, -14.574], [1.894, -6.331, -14.519], [0.369, -5.237, -13.407], [-1.531, -11.093, -13.284], [-3.094, -3.654, -13.33], [-2.833, -5.853, -13.16], [-1.566, -0.359, -13.157], [1.291, -9.277, -13.097], [-5.393, -3.136, -12.781], [-0.878, -8.913, -12.72], [-1.267, -2.687, -12.409], [-1.456, -8.47, -11.054], [-5.022, -2.834, -10.926], [-1.634, -2.721, -10.808], [-6.468, -0.014, -10.703], [-3.233, -0.017, -10.637], [-3.293, -5.586, -10.571], [-0.05, -5.651, -10.519], [-4.863, -0.887, -10.182], [-3.179, -9.386, -10.195], [-3.385, -3.754, -10.151], [-1.683, -6.524, -10.167], [1.716, -8.412, -10.574], [0.162, -9.402, -10.067], [1.583, -6.564, -10.125], [-1.595, -0.736, -10.014], [-0.001, -3.86, -10.0], [-3.26, -3.686, -8.194], [-4.855, -0.966, -8.172], [-3.174, -9.36, -8.183], [-1.648, -6.578, -8.153], [-0.027, -3.715, -8.086], [0.015, -9.35, -8.112], [-1.612, -0.933, -8.076], [1.61, -6.541, -8.078], [1.677, -8.418, -7.546], [-3.248, -5.598, -7.562], [-0.028, -5.651, -7.531], [-3.266, -0.006, -7.509], [-6.442, 0.008, -7.519], [-1.657, -2.793, -7.474], [-4.871, -2.789, -7.473], [-1.601, -8.415, -7.489], [-1.611, -8.413, -5.518], [-3.238, -5.598, -5.559], [-4.863, -2.805, -5.516], [1.636, -8.42, -5.546], [-0.009, -5.61, -5.538], [-1.63, -2.804, -5.514], [-0.004, -11.219, -5.53], [0.007, 0.002, -5.539], [-3.233, -9.35, -4.906], [1.621, -6.546, -4.929], [-0.009, -3.752, -4.906], [0.017, -9.344, -4.912], [-1.63, -6.538, -4.912], [-3.246, -3.751, -4.899], [-4.858, -0.931, -4.899], [-1.617, -0.926, -4.91], [-3.239, -9.35, -2.929], [1.619, -6.545, -2.929], [0.0, -3.74, -2.929], [0.0, -9.35, -2.929], [-1.619, -6.545, -2.929], [-3.239, -3.74, -2.929], [-4.858, -0.935, -2.929], [-1.619, -0.935, -2.929], [-1.619, -8.415, -2.296], [-3.239, -5.61, -2.296], [-4.858, -2.805, -2.296], [1.619, -8.415, -2.296], [0.0, -5.61, -2.296], [-1.619, -2.805, -2.296], [0.0, -11.219, -2.296], [0.0, 0.0, -2.296], [-1.619, -8.415, -0.316], [-3.239, -5.61, -0.316], [-4.858, -2.805, -0.316], [1.619, -8.415, -0.316], [0.0, -5.61, -0.316], [-1.619, -2.805, -0.316], [0.0, -11.219, -0.316], [0.0, 0.0, -0.316], [-3.239, -9.35, 0.316], [1.619, -6.545, 0.316], [0.0, -3.74, 0.316], [0.0, -9.35, 0.316], [-1.619, -6.545, 0.316], [-3.239, -3.74, 0.316], [-4.858, -0.935, 0.316], [-1.619, -0.935, 0.316], [-3.239, -9.35, 2.296], [1.619, -6.545, 2.296], [0.0, -3.74, 2.296], [0.0, -9.35, 2.296], [-1.619, -6.545, 2.296], [-3.239, -3.74, 2.296], [-4.858, -0.935, 2.296], [-1.619, -0.935, 2.296], [-1.619, -8.415, 2.929], [-3.239, -5.61, 2.929], [-4.858, -2.805, 2.929], [1.619, -8.415, 2.929], [0.0, -5.61, 2.929], [-1.619, -2.805, 2.929], [0.0, -11.219, 2.929], [0.0, 0.0, 2.929], [-1.612, -8.419, 4.918], [-3.24, -5.61, 4.919], [-4.876, -2.803, 4.922], [1.628, -8.42, 4.921], [-0.003, -5.612, 4.904], [-1.621, -2.803, 4.912], [-0.009, -11.217, 4.927], [-0.006, 0.007, 4.925], [-3.229, -9.343, 5.536], [1.608, -6.546, 5.512], [-0.016, -3.756, 5.524], [0.007, -9.344, 5.533], [-1.614, -6.548, 5.515], [-3.245, -3.734, 5.501], [-4.869, -0.935, 5.526], [-1.625, -0.938, 5.514], [1.595, -6.537, 7.499], [-0.04, -3.788, 7.518], [-1.634, -0.946, 7.516], [-3.251, -3.71, 7.492], [0.028, -9.334, 7.539], [-3.201, -9.337, 7.545], [-4.886, -0.938, 7.538], [-1.607, -6.55, 7.5], [-3.24, -5.606, 8.023], [-1.584, -8.387, 8.147], [-3.248, 0.005, 8.079], [-4.906, -2.841, 8.06], [-0.038, 0.008, 8.095], [-0.011, -5.64, 8.201], [1.654, -8.386, 8.12], [-1.623, -2.816, 8.127], [-3.245, -5.553, 9.97], [-0.049, -11.196, 10.08], [-4.978, -2.864, 10.066], [-1.534, -8.374, 10.173], [1.728, -8.39, 10.126], [-0.02, -5.709, 10.204], [-0.085, -0.001, 10.123], [-1.624, -2.814, 10.141], [-1.737, -6.508, 10.889], [-4.924, -0.982, 10.543], [0.098, -9.323, 10.707], [-3.3, -3.714, 10.607], [-3.133, -9.358, 10.686], [-1.691, -0.96, 10.797], [1.685, -6.522, 10.831], [-0.057, -3.808, 10.877], [-4.603, -0.919, 12.905], [-3.451, -4.265, 12.953], [1.095, -9.767, 13.035], [-3.368, -6.439, 12.832], [-2.001, -10.04, 13.098], [-2.225, -0.76, 13.13], [-0.254, -4.727, 13.129], [-1.799, -3.702, 14.298], [2.814, -9.271, 14.405], [1.363, -4.102, 14.438], [-0.422, -9.561, 14.616], [-0.77, -7.427, 14.673], [-5.531, -1.903, 14.675], [-3.124, -7.122, 15.17], [-1.456, -1.547, 15.222], [1.042, -7.111, 15.887], [-3.71, -1.549, 15.956], [-2.395, -5.112, 15.959], [2.419, -10.741, 16.0], [-4.709, -5.097, 16.645], [0.093, -10.701, 16.692], [-2.256, -10.259, 17.219], [-0.606, -4.682, 17.216], [-0.946, -2.502, 17.255], [-2.597, -8.084, 17.231], [0.657, -8.622, 17.491], [-4.186, -3.035, 17.503], [0.732, -1.944, 18.638], [-0.899, -7.542, 18.631], [2.35, -8.111, 18.85], [-2.491, -2.508, 18.871], [-2.803, -0.323, 18.853], [-4.407, -5.924, 18.85], [-0.3, -5.464, 19.412], [-1.928, -11.068, 19.392], [2.222, -11.112, 20.102], [-2.622, -5.513, 20.123], [-1.31, -9.048, 20.216], [0.328, -3.444, 20.228], [-1.999, -3.489, 20.934], [-3.634, -9.094, 20.922], [0.485, -8.624, 21.479], [-4.35, -3.0, 21.46], [-4.67, -0.815, 21.457], [0.191, -6.444, 21.491], [-3.044, -7.02, 21.718], [-1.436, -1.387, 21.694], [-2.99, -0.293, 22.846], [-4.592, -5.919, 22.868], [-1.347, -6.493, 23.108], [0.257, -0.844, 23.048], [-3.317, -9.887, 23.111], [-1.64, -4.316, 23.108], [-3.986, -3.835, 23.598], [0.787, -9.431, 23.668], [-1.53, -9.476, 24.373], [0.17, -3.896, 24.324], [1.476, -7.417, 24.463], [-3.418, -1.802, 24.416]]}, "structure_relaxed_in_r2scan": {"lattice_angstrom": [[-6.478, 0.0, 0.0], [3.239, -11.219, 0.0], [-2.156, 0.947, 40.61]], "species": ["V", "V", "P", "P", "P", "P", "P", "P", "P", "P", "P", "P", "P", "P", "V", "V", "P", "O", "O", "O", "O", "O", "O", "O", "Zn", "Zn", "Zn", "Zn", "O", "Zn", "Zn", "Zn", "Zn", "O", "O", "O", "O", "O", "O", "O", "O", "Zn", "Zn", "Zn", "Zn", "Zn", "Zn", "Zn", "Zn", "O", "O", "O", "O", "O", "O", "O", "O", "Zn", "Zn", "Zn", "Zn", "Zn", "Zn", "Zn", "Zn", "O", "O", "O", "O", "O", "O", "O", "O", "Zn", "Zn", "Zn", "Zn", "Zn", "Zn", "Zn", "Zn", "O", "O", "O", "O", "O", "O", "O", "O", "Zn", "Zn", "Zn", "Zn", "Zn", "Zn", "Zn", "Zn", "O", "O", "O", "O", "O", "O", "O", "O", "Zn", "Zn", "Zn", "Zn", "Zn", "Zn", "Zn", "Zn", "O", "O", "O", "O", "O", "O", "O", "O", "Zn", "Zn", "Zn", "Zn", "Zn", "Zn", "Zn", "Zn", "O", "O", "O", "O", "O", "O", "O", "O", "Zn", "Zn", "Zn", "Zn", "Zn", "Zn", "Zn", "Zn", "O", "O", "O", "O", "O", "O", "O", "O", "Zn", "Zn", "Zn", "Zn", "Zn", "Zn", "Zn", "Zn", "P", "P", "P", "P", "P", "P", "P", "P", "P", "P", "P", "P", "P", "V", "V", "P", "P", "P", "P", "V", "V", "P", "P", "P", "P", "P", "P", "P", "P", "P", "P", "P", "P", "V", "V", "P", "P", "P", "P", "V", "V", "P", "P", "P", "P", "P", "P", "P", "P", "P", "P", "P", "P", "V", "V", "P", "P", "P", "P"], "cartesian_positions_angstrom": [[-3.602, -2.8, -15.43], [1.361, -8.461, -15.32], [0.556, -2.321, -14.906], [-1.01, -7.927, -14.921], [-1.331, -5.756, -14.817], [0.052, -0.176, -14.665], [-3.193, -0.67, -14.559], [1.92, -6.279, -14.571], [0.376, -5.245, -13.399], [-1.482, -10.854, -13.345], [-3.097, -3.652, -13.291], [-2.827, -5.881, -13.206], [-1.565, -0.313, -13.095], [1.223, -9.211, -13.074], [-5.395, -3.153, -12.786], [-0.915, -8.727, -12.721], [-1.286, -2.735, -12.37], [-1.49, -8.449, -11.01], [-5.048, -2.817, -10.913], [-1.638, -2.762, -10.782], [-6.477, -0.031, -10.692], [-3.228, -0.058, -10.574], [-3.295, -5.59, -10.549], [-0.043, -5.665, -10.518], [-4.872, -0.9, -10.175], [-3.171, -9.398, -10.207], [-3.418, -3.759, -10.146], [-1.685, -6.525, -10.15], [1.714, -8.448, -10.654], [0.148, -9.424, -10.095], [1.589, -6.596, -10.151], [-1.587, -0.767, -9.983], [0.009, -3.877, -9.982], [-3.27, -3.693, -8.183], [-4.865, -0.973, -8.148], [-3.181, -9.365, -8.184], [-1.651, -6.584, -8.132], [-0.027, -3.732, -8.067], [0.013, -9.352, -8.125], [-1.608, -0.948, -8.039], [1.608, -6.564, -8.09], [1.671, -8.433, -7.547], [-3.258, -5.607, -7.574], [-0.023, -5.668, -7.534], [-3.268, -0.009, -7.527], [-6.444, 0.007, -7.513], [-1.66, -2.812, -7.467], [-4.876, -2.795, -7.463], [-1.602, -8.426, -7.494], [-1.612, -8.419, -5.514], [-3.242, -5.604, -5.56], [-4.865, -2.809, -5.5], [1.634, -8.426, -5.542], [-0.008, -5.618, -5.532], [-1.632, -2.811, -5.499], [-0.006, -11.22, -5.532], [0.006, 0.0, -5.525], [-3.233, -9.35, -4.91], [1.621, -6.551, -4.936], [-0.01, -3.758, -4.911], [0.016, -9.349, -4.918], [-1.632, -6.542, -4.922], [-3.249, -3.758, -4.903], [-4.856, -0.931, -4.906], [-1.62, -0.928, -4.92], [-3.239, -9.35, -2.929], [1.619, -6.545, -2.929], [0.0, -3.74, -2.929], [0.0, -9.35, -2.929], [-1.619, -6.545, -2.929], [-3.239, -3.74, -2.929], [-4.858, -0.935, -2.929], [-1.619, -0.935, -2.929], [-1.619, -8.415, -2.296], [-3.239, -5.61, -2.296], [-4.858, -2.805, -2.296], [1.619, -8.415, -2.296], [0.0, -5.61, -2.296], [-1.619, -2.805, -2.296], [0.0, -11.219, -2.296], [0.0, 0.0, -2.296], [-1.619, -8.415, -0.316], [-3.239, -5.61, -0.316], [-4.858, -2.805, -0.316], [1.619, -8.415, -0.316], [0.0, -5.61, -0.316], [-1.619, -2.805, -0.316], [0.0, -11.219, -0.316], [0.0, 0.0, -0.316], [-3.239, -9.35, 0.316], [1.619, -6.545, 0.316], [0.0, -3.74, 0.316], [0.0, -9.35, 0.316], [-1.619, -6.545, 0.316], [-3.239, -3.74, 0.316], [-4.858, -0.935, 0.316], [-1.619, -0.935, 0.316], [-3.239, -9.35, 2.296], [1.619, -6.545, 2.296], [0.0, -3.74, 2.296], [0.0, -9.35, 2.296], [-1.619, -6.545, 2.296], [-3.239, -3.74, 2.296], [-4.858, -0.935, 2.296], [-1.619, -0.935, 2.296], [-1.619, -8.415, 2.929], [-3.239, -5.61, 2.929], [-4.858, -2.805, 2.929], [1.619, -8.415, 2.929], [0.0, -5.61, 2.929], [-1.619, -2.805, 2.929], [0.0, -11.219, 2.929], [0.0, 0.0, 2.929], [-1.61, -8.421, 4.911], [-3.238, -5.61, 4.912], [-4.877, -2.801, 4.912], [1.631, -8.421, 4.914], [-0.001, -5.612, 4.895], [-1.618, -2.8, 4.904], [-0.008, -11.216, 4.919], [-0.006, 0.01, 4.917], [-3.226, -9.342, 5.547], [1.61, -6.545, 5.516], [-0.014, -3.756, 5.528], [0.009, -9.343, 5.538], [-1.61, -6.548, 5.517], [-3.244, -3.73, 5.498], [-4.869, -0.932, 5.529], [-1.624, -0.934, 5.519], [1.598, -6.541, 7.488], [-0.038, -3.79, 7.506], [-1.632, -0.943, 7.504], [-3.251, -3.706, 7.472], [0.032, -9.334, 7.528], [-3.197, -9.338, 7.544], [-4.886, -0.939, 7.522], [-1.601, -6.552, 7.488], [-3.235, -5.604, 8.027], [-1.576, -8.384, 8.166], [-3.25, 0.003, 8.097], [-4.903, -2.839, 8.07], [-0.033, 0.004, 8.12], [-0.006, -5.641, 8.215], [1.656, -8.386, 8.138], [-1.623, -2.815, 8.129], [-3.234, -5.547, 9.955], [-0.055, -11.197, 10.075], [-4.97, -2.862, 10.055], [-1.521, -8.367, 10.174], [1.734, -8.393, 10.129], [-0.006, -5.712, 10.197], [-0.077, -0.007, 10.128], [-1.627, -2.812, 10.118], [-1.724, -6.491, 10.906], [-4.923, -0.994, 10.605], [0.105, -9.328, 10.726], [-3.296, -3.714, 10.631], [-3.123, -9.357, 10.688], [-1.693, -0.966, 10.815], [1.7, -6.514, 10.843], [-0.055, -3.792, 10.877], [-4.576, -0.893, 12.935], [-3.448, -4.243, 12.957], [1.098, -9.758, 13.048], [-3.357, -6.42, 12.818], [-1.977, -10.004, 13.113], [-2.21, -0.763, 13.12], [-0.256, -4.7, 13.097], [-1.798, -3.676, 14.298], [2.816, -9.244, 14.414], [1.364, -4.068, 14.422], [-0.408, -9.555, 14.655], [-0.769, -7.434, 14.677], [-5.539, -1.884, 14.68], [-3.136, -7.105, 15.171], [-1.468, -1.523, 15.25], [1.03, -7.114, 15.895], [-3.709, -1.568, 15.951], [-2.36, -5.103, 15.955], [2.448, -10.726, 16.02], [-4.659, -5.126, 16.633], [0.155, -10.739, 16.689], [-2.214, -10.27, 17.219], [-0.558, -4.699, 17.198], [-0.915, -2.519, 17.268], [-2.572, -8.098, 17.248], [0.674, -8.638, 17.503], [-4.17, -3.046, 17.513], [0.746, -1.951, 18.656], [-0.885, -7.548, 18.646], [2.358, -8.106, 18.858], [-2.482, -2.503, 18.876], [-2.838, -0.326, 18.914], [-4.451, -5.923, 18.89], [-0.356, -5.449, 19.467], [-1.978, -11.06, 19.455], [2.2, -11.139, 20.147], [-2.648, -5.529, 20.152], [-1.276, -9.052, 20.241], [0.345, -3.44, 20.257], [-1.954, -3.519, 20.942], [-3.573, -9.132, 20.927], [0.529, -8.655, 21.498], [-4.334, -3.018, 21.486], [-4.689, -0.842, 21.539], [0.184, -6.483, 21.542], [-3.049, -7.039, 21.752], [-1.452, -1.407, 21.757], [-3.014, -0.311, 22.921], [-4.604, -5.921, 22.901], [-1.37, -6.496, 23.144], [0.219, -0.844, 23.125], [-3.384, -9.893, 23.2], [-1.703, -4.324, 23.185], [-4.054, -3.826, 23.685], [0.719, -9.431, 23.771], [-1.576, -9.499, 24.431], [0.121, -3.894, 24.37], [1.482, -7.427, 24.499], [-3.448, -1.804, 24.505]]}}], "notes_on_the_results": {"notes": ["at electron barriers under 0.37 eV the Fermi level is inside r²SCAN's own conduction band, whose electrons may hold the barrier up", "the search could add or remove atoms at the chemical potentials given, as if from a reservoir, and the interface energy includes what that gained; had the two crystals been their only source, with pure elements left over, the same cells would give 1.17 J/m², or less if those elements reacted in turn"]}, "run_times": ["structure search with the learned potential PET-MAD, 2 runs (157 to 220 atoms): 773 to 985 s each on 16 vCPUs (AMD EPYC).", "r²SCAN relaxation in our DFT code, 2 runs (157 to 220 atoms): 145 to 415 s each on 16 vCPUs (AMD EPYC).", "r²SCAN single point in our DFT code (157 atoms): 435 s on 16 vCPUs (AMD EPYC).", "r²SCAN single point in our DFT code (220 atoms): 197 s on 16 vCPUs (AMD EPYC)."]}